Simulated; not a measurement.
{"material": "amorphous Si₁O₁.₄₅N₀.₃₆ on Ga₂AsP", "family": "amorphous insulators on silicon, germanium and other cubic channels", "design": {"channel": "Ga2AsP", "host": "Si", "guest": null, "share": 0.2, "nitrogen": 0.2}, "what": "one periodic stack of amorphous Si₁O₁.₄₅N₀.₃₆ and Ga₂AsP(001), with two interfaces", "formula": "Ga48As20N20O84P20Si51", "method": "A stack is periodic, with two abrupt interfaces on Ga₂AsP(001), and has no native oxide, interlayer, hydrogen or fixed charge. Both of the channel's faces end in Ga. The insulator has just enough extra anions to take the electrons of the faces' cut bonds. The channel is an unstrained, ordered cell of eight atoms, and not a random alloy. The insulator was melted and quenched between the faces by the learned potential PET-MAD, with every mass set to 25 u, under restraints that keep the channel whole, its back bonds free of anions, the anions apart and the film unpolarised. Then r²SCAN relaxed it for up to about eight steps at one k-point, with the channel's inner planes held, and lined up the two sides by the potentials at their atoms. The insulator's edges are medians over 6 cells of the glass alone, which PET-MAD quenched and r²SCAN relaxed. They are from PBE0 with 1/ε∞ of exact exchange, in one snapshot of PET-MAD's zero-point and 300 K vibrations. The channel's edges are HSE06's at r²SCAN's lattice, with the valence edge raised as spin–orbit coupling raises r²SCAN's. The code is our DFT code, but for the channel's lattice and spin–orbit shift and the glass's ε∞, which are VASP's.", "check_against_measurements": {"summary": "This method failed its check, against internal photoemission from one group on 12 channels and photoemission from seven groups on silicon. Between channels, a change in the insulator's conduction edge over the channel's valence edge was 0.68 eV off (root mean square), where 0.5 was allowed and predicting no change gives 0.70. A change of insulator was 0.69 eV off for electrons, against 0.64, and 0.87 for holes, against 0.92. Without silica, both were about twice as far off as predicting no change. Against internal photoemission, the conduction edges of insulators other than silica lay 0.5 eV too low on silicon, on average, and 0.5 eV too high on germanium. Barriers for holes were 0.7 eV too high on average, and Al₂O₃'s and HfO₂'s on silicon 0.9 to 2.3 eV too high. Nine of the alloy channels weren't compared, SiGe among them. The channel's gap, which the barrier for electrons subtracts, is unchecked, as are the density, the permittivity and the bonds.", "properties": {}}, "caveats": ["The potential feels no long-range field, and it sets where the ions near the interface end up, and so the interface's dipole. Melting eight pairs again in r²SCAN moved their mean barriers by up to 0.7 eV, and the standard errors leave that out.", "A stack has a gap if r²SCAN gives it over 0.3 eV at its one k-point. The others are averaged in, and the mean is unsound if they are the majority.", "By our own rule, a cell is partly crystallised if its cations' strongest Bragg peak is over half a perfect crystal's. Glassy ones have 0.15 to 0.4 of it, and some lie between.", "The hybrid's gaps of these glasses can miss those of real films by about 2 eV either way. Silica's is 9.9 eV against a measured 8.9 (Afanas'ev and Stesmans, 2000)."], "this_stack": {"electron_barrier_ev": 2.632, "hole_barrier_ev": 2.952, "r2scan_gap_at_one_k_point_ev": 0.057}, "mean_of_all_stacks": {"electron_barrier_ev": 3.496, "hole_barrier_ev": 2.09, "percent_with_a_gap": 60.0}, "partly_crystallised": false, "strongest_bragg_peak_of_the_cations": 0.171, "mean_atom_of_the_channel_faces": {"bonds_to_insulator_anions": 1.938, "bonds_to_insulator_cations": 0.125, "bonds_along_the_face": 0.0, "share_with_under_four_bonds": 0.125}, "largest_force_left_ev_angstrom": 0.092, "quench_ps": 13.8, "structure_from_learned_potential": {"lattice_angstrom": [[11.115, 0.0, 0.0], [0.0, 11.115, 0.0], [0.0, 0.0, 33.112]], "sites_fractional": [["Ga", 0.9901, 0.9894, 0.4231], ["Ga", 0.2672, 0.2484, 0.4192], ["Ga", 0.05, 0.5148, 0.4243], ["Ga", 0.2736, 0.7675, 0.4241], ["Ga", 0.4905, 0.9771, 0.4045], ["Ga", 0.6872, 0.2025, 0.415], ["Ga", 0.4814, 0.4816, 0.4177], ["Ga", 0.7812, 0.7701, 0.4269], ["P", 0.1355, 0.372, 0.3789], ["As", 0.37, 0.1225, 0.3719], ["P", 0.1217, 0.8704, 0.3824], ["As", 0.3691, 0.6226, 0.3776], ["P", 0.6175, 0.3686, 0.3786], ["As", 0.8699, 0.1266, 0.382], ["P", 0.6428, 0.8613, 0.3774], ["As", 0.8914, 0.6243, 0.3841], ["Ga", 0.0045, 0.2539, 0.3375], ["Ga", 0.2357, 0.9934, 0.3357], ["Ga", 0.0055, 0.7482, 0.3371], ["Ga", 0.2454, 0.4991, 0.3352], ["Ga", 0.5022, 0.2489, 0.3332], ["Ga", 0.7486, 0.9982, 0.3358], ["Ga", 0.5058, 0.7437, 0.3369], ["Ga", 0.7523, 0.503, 0.3387], ["P", 0.125, 0.125, 0.2937], ["As", 0.375, 0.375, 0.2937], ["P", 0.125, 0.625, 0.2937], ["As", 0.375, 0.875, 0.2937], ["P", 0.625, 0.125, 0.2937], ["As", 0.875, 0.375, 0.2937], ["P", 0.625, 0.625, 0.2937], ["As", 0.875, 0.875, 0.2937], ["Ga", 0.0044, 0.0, 0.2518], ["Ga", 0.2456, 0.25, 0.2518], ["Ga", 0.0044, 0.5, 0.2518], ["Ga", 0.2456, 0.75, 0.2518], ["Ga", 0.5044, 0.0, 0.2518], ["Ga", 0.7456, 0.25, 0.2518], ["Ga", 0.5044, 0.5, 0.2518], ["Ga", 0.7456, 0.75, 0.2518], ["P", 0.125, 0.375, 0.2098], ["As", 0.375, 0.125, 0.2098], ["P", 0.125, 0.875, 0.2098], ["As", 0.375, 0.625, 0.2098], ["P", 0.625, 0.375, 0.2098], ["As", 0.875, 0.125, 0.2098], ["P", 0.625, 0.875, 0.2098], ["As", 0.875, 0.625, 0.2098], ["Ga", 0.0044, 0.25, 0.1678], ["Ga", 0.2456, 0.0, 0.1678], ["Ga", 0.0044, 0.75, 0.1678], ["Ga", 0.2456, 0.5, 0.1678], ["Ga", 0.5044, 0.25, 0.1678], ["Ga", 0.7456, 0.0, 0.1678], ["Ga", 0.5044, 0.75, 0.1678], ["Ga", 0.7456, 0.5, 0.1678], ["P", 0.125, 0.125, 0.1259], ["As", 0.375, 0.375, 0.1259], ["P", 0.125, 0.625, 0.1259], ["As", 0.375, 0.875, 0.1259], ["P", 0.625, 0.125, 0.1259], ["As", 0.875, 0.375, 0.1259], ["P", 0.625, 0.625, 0.1259], ["As", 0.875, 0.875, 0.1259], ["Ga", 0.999, 0.0099, 0.0845], ["Ga", 0.2594, 0.24, 0.0834], ["Ga", 0.0106, 0.4947, 0.0847], ["Ga", 0.2462, 0.7484, 0.0858], ["Ga", 0.5052, 0.0068, 0.0839], ["Ga", 0.7442, 0.2521, 0.0838], ["Ga", 0.494, 0.5133, 0.0842], ["Ga", 0.7415, 0.7512, 0.0855], ["P", 0.1402, 0.3723, 0.0443], ["As", 0.4035, 0.14, 0.0376], ["P", 0.1403, 0.8911, 0.0483], ["As", 0.3636, 0.6339, 0.0385], ["P", 0.6186, 0.3849, 0.0459], ["As", 0.875, 0.1361, 0.0381], ["P", 0.6238, 0.8788, 0.0432], ["As", 0.8861, 0.6341, 0.0457], ["Ga", 0.0595, 0.219, 0.0054], ["Ga", 0.2691, 0.0039, 0.0037], ["Ga", 0.0053, 0.7868, 0.0115], ["Ga", 0.2546, 0.4832, 0.9958], ["Ga", 0.5044, 0.3196, 0.9894], ["Ga", 0.7571, 0.9876, 0.0011], ["Ga", 0.4726, 0.7909, 0.0013], ["Ga", 0.7366, 0.5203, 0.013], ["Si", 0.72, 0.2851, 0.6028], ["N", 0.3858, 0.1222, 0.5725], ["Si", 0.4863, 0.2204, 0.5547], ["O", 0.8031, 0.3519, 0.519], ["O", 0.0772, 0.2818, 0.9407], ["Si", 0.0609, 0.877, 0.8071], ["O", 0.2368, 0.4027, 0.8972], ["O", 0.5699, 0.1666, 0.5159], ["Si", 0.697, 0.959, 0.8075], ["Si", 0.1978, 0.1695, 0.7069], ["O", 0.1725, 0.6083, 0.4511], ["Si", 0.1508, 0.1536, 0.9317], ["O", 0.6779, 0.4554, 0.702], ["Si", 0.0053, 0.5655, 0.8614], ["Si", 0.5826, 0.5793, 0.7919], ["O", 0.2134, 0.612, 0.665], ["O", 0.1938, 0.0473, 0.5317], ["O", 0.0495, 0.6096, 0.6018], ["Si", 0.405, 0.1868, 0.8868], ["O", 0.6697, 0.0913, 0.725], ["O", 0.9892, 0.425, 0.4647], ["O", 0.9348, 0.8132, 0.8127], ["O", 0.3864, 0.5418, 0.4969], ["O", 0.3498, 0.9364, 0.6333], ["O", 0.0681, 0.0469, 0.4655], ["Si", 0.9978, 0.7005, 0.7191], ["Si", 0.0902, 0.4865, 0.772], ["O", 0.3403, 0.675, 0.7634], ["O", 0.802, 0.6024, 0.5455], ["Si", 0.1306, 0.1335, 0.4978], ["O", 0.0629, 0.5284, 0.8177], ["O", 0.2029, 0.4272, 0.4993], ["O", 0.6371, 0.2326, 0.7892], ["O", 0.1623, 0.771, 0.8068], ["Si", 0.358, 0.9321, 0.6811], ["N", 0.629, 0.6507, 0.8887], ["O", 0.4559, 0.3223, 0.8962], ["O", 0.2986, 0.7495, 0.4842], ["Si", 0.7412, 0.1654, 0.7613], ["O", 0.3569, 0.7896, 0.6939], ["Si", 0.1084, 0.6808, 0.6387], ["O", 0.3914, 0.7011, 0.6234], ["O", 0.2926, 0.9076, 0.764], ["N", 0.828, 0.2582, 0.733], ["N", 0.3397, 0.8591, 0.5576], ["N", 0.6242, 0.2584, 0.9548], ["O", 0.2182, 0.0089, 0.699], ["Si", 0.7781, 0.3509, 0.6913], ["Si", 0.3612, 0.5392, 0.7474], ["Si", 0.5365, 0.4407, 0.7143], ["N", 0.1651, 0.1116, 0.9799], ["O", 0.7438, 0.4272, 0.5907], ["O", 0.1953, 0.1428, 0.7555], ["Si", 0.5185, 0.1539, 0.8036], ["O", 0.7384, 0.868, 0.8439], ["Si", 0.0558, 0.3847, 0.5053], ["O", 0.5412, 0.7479, 0.955], ["Si", 0.5524, 0.049, 0.4892], ["Si", 0.8734, 0.2237, 0.5326], ["O", 0.2335, 0.4761, 0.7597], ["N", 0.3811, 0.4124, 0.9661], ["Si", 0.6101, 0.9574, 0.72], ["N", 0.1262, 0.5149, 0.958], ["O", 0.0197, 0.4657, 0.544], ["O", 0.2023, 0.6206, 0.54], ["O", 0.0034, 0.443, 0.8885], ["Si", 0.7314, 0.5522, 0.8663], ["O", 0.2003, 0.8981, 0.9077], ["N", 0.9388, 0.866, 0.8938], ["O", 0.859, 0.9163, 0.452], ["O", 0.0716, 0.228, 0.6956], ["N", 0.5776, 0.2612, 0.5918], ["Si", 0.6839, 0.3144, 0.9108], ["N", 0.2432, 0.2128, 0.4742], ["O", 0.6982, 0.1782, 0.8916], ["Si", 0.0722, 0.9462, 0.8892], ["O", 0.3833, 0.3647, 0.4449], ["Si", 0.4835, 0.6665, 0.8728], ["O", 0.0488, 0.0751, 0.9093], ["O", 0.6826, 0.5194, 0.8207], ["O", 0.0599, 0.958, 0.7661], ["O", 0.8355, 0.8553, 0.53], ["O", 0.4944, 0.6556, 0.8233], ["O", 0.0154, 0.5745, 0.7424], ["N", 0.4191, 0.5408, 0.6973], ["Si", 0.5284, 0.5871, 0.4975], ["O", 0.8661, 0.7541, 0.7323], ["O", 0.6757, 0.01, 0.9542], ["O", 0.2632, 0.7004, 0.9429], ["O", 0.4104, 0.5544, 0.8928], ["N", 0.8649, 0.637, 0.8613], ["O", 0.5701, 0.0992, 0.4406], ["O", 0.4378, 0.1523, 0.7628], ["Si", 0.4046, 0.8215, 0.5116], ["Si", 0.2516, 0.6026, 0.4941], ["Si", 0.0634, 0.6011, 0.5535], ["O", 0.8937, 0.9033, 0.9825], ["Si", 0.3538, 0.6551, 0.6686], ["O", 0.4215, 0.1853, 0.8384], ["O", 0.5741, 0.0281, 0.8205], ["O", 0.9957, 0.6967, 0.5246], ["Si", 0.1089, 0.413, 0.9206], ["O", 0.791, 0.6914, 0.4744], ["O", 0.4861, 0.0901, 0.9119], ["Si", 0.6537, 0.6741, 0.9387], ["O", 0.6604, 0.9517, 0.4916], ["O", 0.8307, 0.2087, 0.5795], ["Si", 0.3221, 0.3367, 0.4908], ["N", 0.0253, 0.7414, 0.9583], ["O", 0.4104, 0.7892, 0.8881], ["O", 0.2688, 0.1641, 0.903], ["N", 0.4947, 0.4783, 0.7647], ["N", 0.4736, 0.0153, 0.7007], ["Si", 0.6202, 0.1196, 0.93], ["O", 0.1279, 0.7656, 0.7308], ["O", 0.6579, 0.6528, 0.7567], ["O", 0.3608, 0.895, 0.9678], ["N", 0.7473, 0.4309, 0.8943], ["O", 0.5724, 0.573, 0.4515], ["O", 0.7958, 0.0639, 0.7929], ["Si", 0.4536, 0.1701, 0.7143], ["O", 0.6619, 0.8368, 0.6953], ["Si", 0.3172, 0.8243, 0.9246], ["O", 0.0945, 0.97, 0.8419], ["O", 0.0997, 0.6501, 0.8868], ["O", 0.5256, 0.2947, 0.7061], ["O", 0.4019, 0.8662, 0.4282], ["Si", 0.8516, 0.7122, 0.5179], ["O", 0.174, 0.7974, 0.619], ["Si", 0.1262, 0.6526, 0.936], ["O", 0.3253, 0.2144, 0.6924], ["Si", 0.334, 0.0136, 0.5435], ["Si", 0.372, 0.4306, 0.9147], ["Si", 0.8615, 0.7931, 0.8547], ["O", 0.7784, 0.7483, 0.9412], ["O", 0.6072, 0.4991, 0.526], ["O", 0.9165, 0.4066, 0.6894], ["Si", 0.2356, 0.7703, 0.7645], ["N", 0.4254, 0.9721, 0.5012], ["N", 0.0261, 0.2382, 0.5184], ["Si", 0.804, 0.9594, 0.4974], ["Si", 0.9047, 0.8163, 0.9413], ["Si", 0.3146, 0.8189, 0.6052], ["O", 0.6667, 0.5547, 0.9666], ["O", 0.5177, 0.7272, 0.5132], ["Si", 0.741, 0.4689, 0.5439], ["N", 0.6579, 0.8864, 0.7647], ["O", 0.8371, 0.0972, 0.5089], ["O", 0.038, 0.3537, 0.7622], ["O", 0.748, 0.2753, 0.6516], ["Si", 0.9703, 0.3088, 0.7218], ["Si", 0.1895, 0.9995, 0.7502], ["O", 0.4077, 0.3248, 0.5291], ["O", 0.9998, 0.7042, 0.6705], ["Si", 0.7202, 0.7714, 0.7373]]}, "structure_after_r2scan": {"lattice_angstrom": [[11.115, 0.0, 0.0], [0.0, 11.115, 0.0], [0.0, 0.0, 33.112]], "sites_fractional": [["Ga", 0.9787, 0.9913, 0.4195], ["Ga", 0.2608, 0.2506, 0.4185], ["Ga", 0.0423, 0.5161, 0.4214], ["Ga", 0.2643, 0.7643, 0.4223], ["Ga", 0.4839, 0.9772, 0.4044], ["Ga", 0.6854, 0.2073, 0.421], ["Ga", 0.4778, 0.4802, 0.4164], ["Ga", 0.773, 0.7733, 0.4246], ["P", 0.1313, 0.3726, 0.3775], ["As", 0.365, 0.1239, 0.3717], ["P", 0.1158, 0.8704, 0.3813], ["As", 0.3654, 0.6213, 0.3765], ["P", 0.6165, 0.3678, 0.3786], ["As", 0.8619, 0.1303, 0.38], ["P", 0.6376, 0.8644, 0.3761], ["As", 0.8856, 0.6264, 0.3827], ["Ga", 0.0021, 0.2512, 0.3372], ["Ga", 0.2332, 0.9923, 0.3356], ["Ga", 0.0036, 0.7469, 0.3364], ["Ga", 0.2437, 0.4976, 0.3345], ["Ga", 0.502, 0.2482, 0.3339], ["Ga", 0.7468, 0.9993, 0.3354], ["Ga", 0.5037, 0.7427, 0.3369], ["Ga", 0.7488, 0.5006, 0.3389], ["P", 0.125, 0.125, 0.2937], ["As", 0.375, 0.375, 0.2937], ["P", 0.125, 0.625, 0.2937], ["As", 0.375, 0.875, 0.2937], ["P", 0.625, 0.125, 0.2937], ["As", 0.875, 0.375, 0.2937], ["P", 0.625, 0.625, 0.2937], ["As", 0.875, 0.875, 0.2937], ["Ga", 0.0044, 0.0, 0.2518], ["Ga", 0.2456, 0.25, 0.2518], ["Ga", 0.0044, 0.5, 0.2518], ["Ga", 0.2456, 0.75, 0.2518], ["Ga", 0.5044, 0.0, 0.2518], ["Ga", 0.7456, 0.25, 0.2518], ["Ga", 0.5044, 0.5, 0.2518], ["Ga", 0.7456, 0.75, 0.2518], ["P", 0.125, 0.375, 0.2098], ["As", 0.375, 0.125, 0.2098], ["P", 0.125, 0.875, 0.2098], ["As", 0.375, 0.625, 0.2098], ["P", 0.625, 0.375, 0.2098], ["As", 0.875, 0.125, 0.2098], ["P", 0.625, 0.875, 0.2098], ["As", 0.875, 0.625, 0.2098], ["Ga", 0.0044, 0.25, 0.1678], ["Ga", 0.2456, 0.0, 0.1678], ["Ga", 0.0044, 0.75, 0.1678], ["Ga", 0.2456, 0.5, 0.1678], ["Ga", 0.5044, 0.25, 0.1678], ["Ga", 0.7456, 0.0, 0.1678], ["Ga", 0.5044, 0.75, 0.1678], ["Ga", 0.7456, 0.5, 0.1678], ["P", 0.125, 0.125, 0.1259], ["As", 0.375, 0.375, 0.1259], ["P", 0.125, 0.625, 0.1259], ["As", 0.375, 0.875, 0.1259], ["P", 0.625, 0.125, 0.1259], ["As", 0.875, 0.375, 0.1259], ["P", 0.625, 0.625, 0.1259], ["As", 0.875, 0.875, 0.1259], ["Ga", 0.0001, 0.008, 0.0841], ["Ga", 0.2583, 0.2398, 0.0827], ["Ga", 0.0101, 0.4943, 0.0843], ["Ga", 0.2471, 0.7463, 0.0854], ["Ga", 0.5047, 0.0069, 0.0833], ["Ga", 0.745, 0.2498, 0.0834], ["Ga", 0.4951, 0.5113, 0.0836], ["Ga", 0.7414, 0.7499, 0.085], ["P", 0.1372, 0.3694, 0.0428], ["As", 0.4015, 0.1384, 0.0358], ["P", 0.1388, 0.887, 0.0472], ["As", 0.3612, 0.6286, 0.0372], ["P", 0.6169, 0.3802, 0.0445], ["As", 0.8733, 0.1313, 0.0369], ["P", 0.6203, 0.875, 0.0425], ["As", 0.8841, 0.632, 0.0442], ["Ga", 0.0572, 0.2131, 0.0046], ["Ga", 0.2667, 0.9984, 0.0024], ["Ga", 0.0026, 0.7846, 0.0096], ["Ga", 0.2504, 0.4786, 0.9935], ["Ga", 0.5032, 0.3189, 0.9869], ["Ga", 0.7529, 0.9822, 0.0], ["Ga", 0.4704, 0.7853, 0.9999], ["Ga", 0.7361, 0.5152, 0.0113], ["Si", 0.7068, 0.2867, 0.5997], ["N", 0.3684, 0.1207, 0.5688], ["Si", 0.4723, 0.2184, 0.5541], ["O", 0.7915, 0.355, 0.516], ["O", 0.0721, 0.2745, 0.9392], ["Si", 0.0528, 0.871, 0.8057], ["O", 0.2298, 0.395, 0.8955], ["O", 0.555, 0.1653, 0.5145], ["Si", 0.6874, 0.953, 0.8054], ["Si", 0.1842, 0.1628, 0.7042], ["O", 0.1636, 0.6106, 0.4481], ["Si", 0.1446, 0.1454, 0.9304], ["O", 0.6643, 0.4501, 0.6989], ["Si", 0.9972, 0.5579, 0.8595], ["Si", 0.5716, 0.5742, 0.7892], ["O", 0.1996, 0.6059, 0.6611], ["O", 0.1747, 0.0404, 0.5266], ["O", 0.0337, 0.6118, 0.5986], ["Si", 0.3974, 0.1785, 0.885], ["O", 0.6562, 0.0857, 0.7227], ["O", 0.98, 0.4256, 0.4613], ["O", 0.9263, 0.8083, 0.8109], ["O", 0.3756, 0.5406, 0.4945], ["O", 0.3369, 0.9347, 0.6313], ["O", 0.0604, 0.0618, 0.4584], ["Si", 0.9852, 0.6967, 0.7171], ["Si", 0.0777, 0.4822, 0.7693], ["O", 0.3316, 0.6722, 0.7603], ["O", 0.7899, 0.6053, 0.5429], ["Si", 0.1195, 0.1363, 0.4945], ["O", 0.0537, 0.5202, 0.8156], ["O", 0.1927, 0.4316, 0.4962], ["O", 0.6243, 0.2269, 0.7867], ["O", 0.1531, 0.764, 0.8044], ["Si", 0.3451, 0.9261, 0.6789], ["N", 0.622, 0.6408, 0.8869], ["O", 0.4472, 0.3138, 0.8939], ["O", 0.2883, 0.7485, 0.4822], ["Si", 0.7286, 0.1598, 0.7588], ["O", 0.3422, 0.7834, 0.6909], ["Si", 0.0944, 0.6787, 0.6362], ["O", 0.3772, 0.6987, 0.6201], ["O", 0.2823, 0.9027, 0.7616], ["N", 0.8144, 0.2529, 0.73], ["N", 0.3235, 0.8598, 0.5554], ["N", 0.6207, 0.2539, 0.9519], ["O", 0.2043, 0.0026, 0.697], ["Si", 0.7654, 0.3464, 0.6884], ["Si", 0.3495, 0.5362, 0.7445], ["Si", 0.523, 0.4357, 0.7114], ["N", 0.1606, 0.1044, 0.9785], ["O", 0.7366, 0.4288, 0.5884], ["O", 0.1833, 0.1387, 0.7531], ["Si", 0.5069, 0.1471, 0.8014], ["O", 0.7301, 0.8615, 0.8415], ["Si", 0.0454, 0.386, 0.5022], ["O", 0.538, 0.7366, 0.9541], ["Si", 0.5384, 0.0478, 0.488], ["Si", 0.8612, 0.2263, 0.5296], ["O", 0.2203, 0.4753, 0.7561], ["N", 0.3775, 0.409, 0.9636], ["Si", 0.5972, 0.9516, 0.7182], ["N", 0.1187, 0.5079, 0.9561], ["O", 0.008, 0.4682, 0.5403], ["O", 0.1904, 0.622, 0.5376], ["O", 0.9972, 0.4352, 0.8865], ["Si", 0.7235, 0.5443, 0.863], ["O", 0.1946, 0.8907, 0.9064], ["N", 0.9316, 0.8583, 0.8919], ["O", 0.8486, 0.9193, 0.4496], ["O", 0.0573, 0.2199, 0.693], ["N", 0.5662, 0.2608, 0.5895], ["Si", 0.686, 0.3044, 0.9082], ["N", 0.2352, 0.2173, 0.4734], ["O", 0.6975, 0.1669, 0.8901], ["Si", 0.0657, 0.9382, 0.888], ["O", 0.3768, 0.3656, 0.4434], ["Si", 0.4768, 0.6588, 0.8708], ["O", 0.0421, 0.0674, 0.908], ["O", 0.6737, 0.5147, 0.8174], ["O", 0.0505, 0.9526, 0.7649], ["O", 0.8242, 0.8573, 0.5274], ["O", 0.4868, 0.6516, 0.8212], ["O", 0.0005, 0.571, 0.7407], ["N", 0.4059, 0.5359, 0.694], ["Si", 0.5173, 0.5883, 0.4961], ["O", 0.8534, 0.7511, 0.7297], ["O", 0.6679, 0.0043, 0.9537], ["O", 0.2575, 0.6915, 0.9409], ["O", 0.4023, 0.5453, 0.889], ["N", 0.857, 0.6298, 0.8585], ["O", 0.5583, 0.0981, 0.4397], ["O", 0.4248, 0.1473, 0.7609], ["Si", 0.3914, 0.8211, 0.5104], ["Si", 0.2403, 0.6014, 0.4918], ["Si", 0.0513, 0.6029, 0.5506], ["O", 0.8873, 0.8972, 0.9805], ["Si", 0.3399, 0.6496, 0.665], ["O", 0.41, 0.1758, 0.8365], ["O", 0.5641, 0.0218, 0.818], ["O", 0.9847, 0.6984, 0.5212], ["Si", 0.1021, 0.4058, 0.919], ["O", 0.7822, 0.6929, 0.4715], ["O", 0.4817, 0.0839, 0.9097], ["Si", 0.6496, 0.6633, 0.9369], ["O", 0.6481, 0.9514, 0.4897], ["O", 0.8176, 0.2101, 0.5761], ["Si", 0.315, 0.3413, 0.4897], ["N", 0.0218, 0.7375, 0.9565], ["O", 0.4045, 0.7811, 0.8867], ["O", 0.2618, 0.1543, 0.9013], ["N", 0.4827, 0.4752, 0.7616], ["N", 0.46, 0.0086, 0.6993], ["Si", 0.615, 0.1131, 0.9285], ["O", 0.1169, 0.76, 0.7284], ["O", 0.645, 0.6473, 0.7535], ["O", 0.3561, 0.8867, 0.9661], ["N", 0.7435, 0.4198, 0.8889], ["O", 0.5631, 0.5764, 0.4502], ["O", 0.7844, 0.0587, 0.7902], ["Si", 0.44, 0.1641, 0.7124], ["O", 0.6472, 0.8314, 0.6932], ["Si", 0.3112, 0.8163, 0.9233], ["O", 0.0891, 0.9623, 0.8407], ["O", 0.0913, 0.643, 0.885], ["O", 0.511, 0.2895, 0.704], ["O", 0.3974, 0.8572, 0.4234], ["Si", 0.8403, 0.7144, 0.5153], ["O", 0.1604, 0.7962, 0.6174], ["Si", 0.1196, 0.6455, 0.9341], ["O", 0.3121, 0.207, 0.6899], ["Si", 0.3156, 0.0145, 0.5401], ["Si", 0.3656, 0.4233, 0.9122], ["Si", 0.8532, 0.7864, 0.8528], ["O", 0.7742, 0.7379, 0.9394], ["O", 0.5958, 0.5003, 0.5245], ["O", 0.9039, 0.4015, 0.6868], ["Si", 0.2248, 0.7654, 0.762], ["N", 0.4107, 0.9702, 0.4983], ["N", 0.0145, 0.2402, 0.5154], ["Si", 0.7915, 0.9613, 0.4949], ["Si", 0.8987, 0.8089, 0.9397], ["Si", 0.3006, 0.8181, 0.6029], ["O", 0.6665, 0.5426, 0.9642], ["O", 0.5047, 0.7273, 0.5124], ["Si", 0.73, 0.4708, 0.5419], ["N", 0.648, 0.8812, 0.7625], ["O", 0.8256, 0.0997, 0.5053], ["O", 0.0269, 0.3495, 0.7587], ["O", 0.7365, 0.2729, 0.6484], ["Si", 0.9571, 0.3029, 0.719], ["Si", 0.179, 0.9952, 0.7486], ["O", 0.3973, 0.3276, 0.5286], ["O", 0.9871, 0.7005, 0.6685], ["Si", 0.7075, 0.7663, 0.7347]]}, "definitions": "The barrier for holes is the channel's valence edge less the insulator's, and that for electrons is the insulator's conduction edge less the channel's. By our own rule, the glass's valence edge passes over one filled level for every 20 anions, which in oxides usually puts it 0.2 to 0.7 eV under the highest, and with nitrogen can put it further. Its conduction edge passes over up to as many empty levels that are spread over fewer than ten atoms.", "run_times": ["r²SCAN and HSE06 on the channel's crystal in our DFT code (8 atoms): 49 s on 16 vCPUs (AMD EPYC).", "melt, quench and vibrations of the glass with PET-MAD, 6 runs (121 atoms): 1,526 to 1,768 s each on 4 vCPUs (Intel Xeon).", "r²SCAN relaxation of the glass in our DFT code, 6 runs (121 atoms): 119 to 493 s each on 16 vCPUs (AMD EPYC, Intel Xeon).", "levels of the glass in our DFT code, once with HSE06 and twice with dielectric-dependent PBE0, 6 runs (121 atoms): 172 to 542 s each on 16 vCPUs (AMD EPYC, Intel Xeon).", "melt and quench of the insulator on the channel with PET-MAD, 10 runs (243 atoms): 580 to 2,137 s each on 16 vCPUs (AMD EPYC, Intel Xeon).", "r²SCAN relaxation of the stack in our DFT code, 10 runs (243 atoms): 220 to 588 s each on 16 vCPUs (AMD EPYC, Intel Xeon)."]}